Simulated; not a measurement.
{"series": "Capture at the (-1/-2) level of Hg on a cation's site, in several hosts", "what_changes": "the host", "about": "These values are gathered from the members' own records, and the series may have further members that aren't given here. A pair of members is compared in the methods that have both. The methods disagree on it if two put it in opposite orders, each by more than any stated margin, and it's otherwise too close to tell if one is within that margin. Signs are counted likewise. A percentage is null where the mean size is within the margin. Agreement between methods doesn't show that they're right.", "quantities": [{"quantity": "the level above the valence band, in eV", "methods_and_checks": ["DFT, in supercells of 120 to 224 sites, with the screened hybrid HSE06, r²SCAN with 1/ε∞ of exact exchange (DD-r²SCAN), the middle-range hybrid HISS and plain r²SCAN. Each has its own band edges and its own curves, along the line between the two charges' minima. A small v is a vacancy. HSE06's levels passed their lab check, missing 55 measured ones, mostly in Si, Ge and GaN, by 0.13 eV on average (10% of the gap), while HISS's and r²SCAN's failed it. HSE06's differences within a host missed by 0.14 eV, nearly their own mean size, its only three in oxides were about 0.4 eV too shallow, and no gate oxide or silicon nitride was checked."], "members": [{"member": "Hg_Sn in rutile SnO₂", "HSE06": 2.16, "DD-r²SCAN": 2.63, "HISS": 2.6}, {"member": "Hg_Ti in tetragonal SrTiO₃", "note": "-1 is never the stable charge. Its own record has further notes.", "HSE06": 0.98, "DD-r²SCAN": 1.22}, {"member": "Hg_Ti in rutile TiO₂", "note": "-1 is never the stable charge. Its own record has further notes.", "HSE06": 0.74, "DD-r²SCAN": 0.83, "HISS": 1.14, "r²SCAN": 0.29}, {"member": "Hg_Ge in rutile GeO₂", "HSE06": 2.41, "DD-r²SCAN": 2.93, "HISS": 2.9, "r²SCAN": 1.76}, {"member": "Hg_Zr in monoclinic ZrO₂", "note": "-1 is never the stable charge.", "HSE06": 1.35, "DD-r²SCAN": 1.69, "HISS": 1.78, "r²SCAN": 0.86}, {"member": "Hg_Hf in monoclinic HfO₂", "HSE06": 1.43, "DD-r²SCAN": 1.81, "HISS": 1.84}, {"member": "Hg_Si in β-Si₃N₄", "HSE06": 1.54, "DD-r²SCAN": 2.05, "HISS": 1.91, "r²SCAN": 1.14}, {"member": "Hg_Mg in rock-salt MgO", "HSE06": 5.86, "DD-r²SCAN": 7.09, "HISS": 6.65, "r²SCAN": 5.06}, {"member": "Hg_Al in α-Al₂O₃", "HSE06": 7.35, "DD-r²SCAN": 8.52, "HISS": 8.2, "r²SCAN": 6.45}]}, {"quantity": "the mean of the two charges' relaxation energies, in eV", "methods_and_checks": ["DFT, in supercells of 120 to 224 sites, with the screened hybrid HSE06, r²SCAN with 1/ε∞ of exact exchange (DD-r²SCAN), the middle-range hybrid HISS and plain r²SCAN. Each has its own band edges and its own curves, along the line between the two charges' minima. A small v is a vacancy. These missed their lab check: 20 in HSE06, mostly in GaN, were too large by 0.17 eV on average (53% of their mean), as an offset and not a factor, though changes within a host were good to 28%."], "members": [{"member": "Hg_Sn in rutile SnO₂", "HSE06": 0.8, "DD-r²SCAN": 0.85, "HISS": 0.94, "r²SCAN": 0.68}, {"member": "Hg_Ti in tetragonal SrTiO₃", "note": "-1 is never the stable charge. Its own record has further notes.", "HSE06": 1.02, "DD-r²SCAN": 1.03, "HISS": 1.18}, {"member": "Hg_Ti in rutile TiO₂", "note": "-1 is never the stable charge. Its own record has further notes. r²SCAN's rests on an extended curve.", "HSE06": 0.89, "DD-r²SCAN": 0.86, "HISS": 1.04, "r²SCAN": 0.72}, {"member": "Hg_Ge in rutile GeO₂", "HSE06": 0.94, "DD-r²SCAN": 0.99, "HISS": 1.06, "r²SCAN": 0.83}, {"member": "Hg_Zr in monoclinic ZrO₂", "note": "-1 is never the stable charge.", "DD-r²SCAN": 0.91, "HISS": 1.09, "r²SCAN": 0.73}, {"member": "Hg_Hf in monoclinic HfO₂", "DD-r²SCAN": 0.91, "HISS": 1.02, "r²SCAN": 0.73}, {"member": "Hg_Si in β-Si₃N₄", "HSE06": 0.55, "DD-r²SCAN": 0.62, "HISS": 0.65}, {"member": "Hg_Mg in rock-salt MgO", "HSE06": 1.09, "DD-r²SCAN": 1.21, "HISS": 1.23, "r²SCAN": 1.05}, {"member": "Hg_Al in α-Al₂O₃", "note": "r²SCAN's rests on an extended curve.", "DD-r²SCAN": 1.44, "HISS": 1.47, "r²SCAN": 1.28}]}, {"quantity": "the classical barrier to capturing an electron, in eV, where the level is in the gap and the curves give one under 2.5", "methods_and_checks": ["DFT, in supercells of 120 to 224 sites, with the screened hybrid HSE06, r²SCAN with 1/ε∞ of exact exchange (DD-r²SCAN), the middle-range hybrid HISS and plain r²SCAN. Each has its own band edges and its own curves, along the line between the two charges' minima. A small v is a vacancy. These missed their lab check: half of 16 in HSE06 were 0.12 to 2.3 eV where the measured activation energy is under 0.09, so a high one doesn't show that the real capture is slow."], "members": [{"member": "Hg_Sn in rutile SnO₂", "HSE06": 0.01, "DD-r²SCAN": 0.05, "HISS": 0.05, "r²SCAN": 0.09}, {"member": "Hg_Ti in tetragonal SrTiO₃", "note": "-1 is never the stable charge. Its own record has further notes."}, {"member": "Hg_Ti in rutile TiO₂", "note": "-1 is never the stable charge. Its own record has further notes."}, {"member": "Hg_Ge in rutile GeO₂", "HSE06": 0.04, "r²SCAN": 0.0}, {"member": "Hg_Zr in monoclinic ZrO₂", "note": "-1 is never the stable charge."}, {"member": "Hg_Hf in monoclinic HfO₂", "note": "HSE06's is over 2.5."}, {"member": "Hg_Si in β-Si₃N₄", "note": "HSE06's is over 2.5."}, {"member": "Hg_Mg in rock-salt MgO", "HSE06": 0.04, "DD-r²SCAN": 0.03, "HISS": 0.0, "r²SCAN": 0.04}, {"member": "Hg_Al in α-Al₂O₃", "note": "DD-r²SCAN's and r²SCAN's rest on an extended curve.", "HSE06": 0.06, "DD-r²SCAN": 0.01, "HISS": 0.01, "r²SCAN": 0.06}]}, {"quantity": "the classical barrier to capturing a hole, in eV, where the level is in the gap and the curves give one under 2.5", "methods_and_checks": ["DFT, in supercells of 120 to 224 sites, with the screened hybrid HSE06, r²SCAN with 1/ε∞ of exact exchange (DD-r²SCAN), the middle-range hybrid HISS and plain r²SCAN. Each has its own band edges and its own curves, along the line between the two charges' minima. A small v is a vacancy. These missed their lab check: half of 16 in HSE06 were 0.12 to 2.3 eV where the measured activation energy is under 0.09, so a high one doesn't show that the real capture is slow."], "members": [{"member": "Hg_Sn in rutile SnO₂", "note": "HSE06's, DD-r²SCAN's, HISS's and r²SCAN's rest on an extended curve."}, {"member": "Hg_Ti in tetragonal SrTiO₃", "note": "-1 is never the stable charge. Its own record has further notes. HSE06's, DD-r²SCAN's and HISS's rest on an extended curve.", "HSE06": 0.0, "DD-r²SCAN": 0.01, "HISS": 0.01}, {"member": "Hg_Ti in rutile TiO₂", "note": "-1 is never the stable charge. Its own record has further notes. HISS's rests on an extended curve.", "HSE06": 0.0, "DD-r²SCAN": 0.0, "HISS": 0.01, "r²SCAN": 0.06}, {"member": "Hg_Ge in rutile GeO₂", "note": "HSE06's, DD-r²SCAN's and r²SCAN's rest on an extended curve."}, {"member": "Hg_Zr in monoclinic ZrO₂", "note": "-1 is never the stable charge. HSE06's, DD-r²SCAN's, HISS's and r²SCAN's rest on an extended curve.", "r²SCAN": 0.03}, {"member": "Hg_Hf in monoclinic HfO₂", "note": "HISS's and r²SCAN's rest on an extended curve. In DD-r²SCAN the carrier moves to other atoms on the way to the valence band, and the curves follow it.", "r²SCAN": 0.04}, {"member": "Hg_Si in β-Si₃N₄", "note": "HSE06's, DD-r²SCAN's, HISS's and r²SCAN's rest on an extended curve."}, {"member": "Hg_Mg in rock-salt MgO", "note": "HSE06's is over 2.5."}, {"member": "Hg_Al in α-Al₂O₃", "note": "HSE06's is over 2.5."}]}]}